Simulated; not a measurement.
{"formula": "NaGe2N3", "space_group": "Cmc2_1", "property": "effective masses", "method": {"name": "r²SCAN without spin–orbit coupling or phonons, as the bare bands' conductivity masses, averaged over each edge's carriers at 300 K", "program": "The DFT code and BoltzTraP2 26.3.1", "known_error": "In our tests against HSE06 with spin–orbit coupling, r²SCAN's mean masses were 8% off for the electrons of 12 semiconductors and 13% off for the holes of nine, which were mostly too light."}, "notes": ["A carrier's mass is the harmonic mean over directions.", "The distance to the next band is the least at one k-point, among the states within 0.1 eV of the edge.", "Coordinates of k are in the reciprocal axes of the conventional cell.", "The remaining notes are on the crystal's structure and ground state.", "The gap in r²SCAN is typically 20 to 30% too narrow, by our tests."], "values": {"electron_mass_mₑ": 0.29, "electron_masses_by_direction_mₑ": {"along c": 0.26, "along b": 0.3, "along a": 0.31}, "electron_density_of_states_mass_mₑ": 0.28, "effective_density_of_conduction_states_at_300_K_per_cm3": 3.8e+18, "conduction_bottom_at": "Γ", "distance_to_the_next_conduction_band_eV": 1.82, "hole_mass_mₑ": 2.3, "hole_masses_by_direction_mₑ": {"along a": 1.7, "along c": 1.8, "along b": 6.0}, "hole_density_of_states_mass_mₑ": 8.1, "effective_density_of_valence_states_at_300_K_per_cm3": 5.8e+20, "valence_top_at": "near k = (0.33, 0, 0.44)", "distance_to_the_next_valence_band_eV": 0.0}, "structure": {"cell": {"a": 9.873, "b": 5.778, "c": 5.124}, "sites": [["Na", "4a", 0, 0.1623, 0], ["Ge", "8b", 0.1681, 0.3434, 0.4676], ["N", "4a", 0, 0.243, 0.5371], ["N", "8b", 0.2091, 0.3679, 0.1125]], "relaxed_in": "r²SCAN", "starting_structure": "a calculated one from the Materials Project"}, "ground_state": {"method": "r²SCAN", "program": "dft", "energy_above_hull_meV_per_atom": 0, "magnetic_order": "none"}, "run_times": {"this_property": ["r²SCAN single point with band energies, 2 runs (12 atoms, 72 k-points): 8 s (bands at 1 k-point) and 15 s (bands at 72 k-points) on 4 vCPUs (AMD EPYC).", "r²SCAN single point with band energies, 5 runs (12 atoms, 72 k-points): from 11 s (bands at 242 k-points) to 27 s (bands at 284 k-points) on 16 vCPUs, summing to 79 s.", "BoltzTraP2, band interpolation and Boltzmann transport (12 atoms, 5 bands, 809 irreducible k-points): 43 s on 4 vCPUs (AMD EPYC).", "Together these used 25 vCPU-minutes."]}}